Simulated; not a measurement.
{"formula": "MnPd5In2", "space_group": "Fmmm", "property": "orbital make-up of the electronic states", "method": {"name": "r²SCAN, with Löwdin's projections of the states", "program": "our DFT code", "known_error": "In our tests on 61 crystals, our DFT code and VASP agreed within 0.05 eV on a centre and 1 point on a share nine times in ten, but another choice of orbitals often changes a share by 10 to 60% of itself, and typically moves a centre by 0.1 eV, or by 0.3 for an early metal's d and 0.7 for a metal's p."}, "notes": ["Our DFT code projects the states on free atoms' orbitals, made orthogonal by Löwdin's method, and our own script averages over energy, so counts and shares are approximate.", "A shell's centre is the mean energy of the middle 80% of its filled states, over all its element's atoms, and its marks are the means around their 10% and 90% points. Its count includes its share of the bonds, so a formally empty shell has one too.", "Energies are from the Fermi level, and states are counted down to −12 eV, or −17 for In 5s and In 5p. A shell may have gaps between its marks, so its centre is a mean and needn't be a level. Weight in a distant band can pull a mark far out, and the centre too.", "Densities of states are of both spins, and are converged to about 5%, except beside narrow peaks and in dips. Those at the Fermi level are averaged over about 0.1 eV, so beside a steep edge they take in its tail.", "The rest of the states lies in shells that aren't named, such as most elements' outer s, or in no orbital, as between the atoms. Most metals' empty p shells aren't projected on, so their neighbours' counts and shares take in part of that weight.", "These states are calculated without spin–orbit coupling, which would split In 5p.", "The remaining notes are on the crystal's structure and ground state.", "r²SCAN can give a metal moments that are too large, or that the real one lacks, and can choose the wrong order."], "structure": {"cell": {"a": 5.99, "b": 7.365, "c": 11.712}, "sites": [["Mn", "4a", 0, 0, 0], ["Pd", "4b", 0, 0, 0.5], ["Pd", "16j", 0.25, 0.25, 0.1228], ["In", "8i", 0, 0, 0.2567]], "relaxed_in": "r²SCAN", "starting_structure": "a calculated one from the Alexandria database"}, "values": {"filled_shells": {"Mn 3d": {"electrons_per_atom": 5.4, "centre_eV": -3.49, "lower_mark_eV": -4.8, "upper_mark_eV": -1.8}, "Pd 4d": {"electrons_per_atom": 9.4, "centre_eV": -3.0, "lower_mark_eV": -4.7, "upper_mark_eV": -1.3}, "In 5s": {"electrons_per_atom": 1.1, "centre_eV": -6.6, "lower_mark_eV": -8.9, "upper_mark_eV": -1.8}, "In 5p": {"electrons_per_atom": 2.1, "centre_eV": -3.94, "lower_mark_eV": -7.2, "upper_mark_eV": -0.7}}, "states_at_the_fermi_level_per_eV_per_atom": 0.31, "mean_states_per_eV_per_atom_in_ranges_from_the_fermi_level": {"−1.5 to 0 eV": 0.68, "−0.3 to 0 eV": 0.33, "0 to 0.3 eV": 0.33, "0 to 1.5 eV": 0.41}, "shares_at_the_fermi_level_percent": {"Pd 4d": 44, "In 5p": 29, "Mn 3d": 6, "In 5s": 4, "the rest": 17}, "states_at_the_fermi_level_per_eV_per_atom_of_its_element": {"Mn 3d": 0.14, "Pd 4d": 0.22, "In 5s": 0.051, "In 5p": 0.36}}, "ground_state": {"method": "r²SCAN", "program": "our DFT code", "energy_above_hull_meV_per_atom": 74, "magnetic_order": "antiferromagnetic"}, "notes_on_the_results": {"notes": ["Within 1.5 eV of the Fermi level the density of states, per eV and atom and averaged over about 0.1 eV, is highest (1.50) at −1.45 eV. Within 1.5 eV of the Fermi level it is lowest (0.31) at the Fermi level.", "The remaining notes are on the crystal's structure and ground state.", "The crystal's relaxation began in space group I4/mmm with 8 atoms in the primitive cell, and didn't keep that symmetry."]}, "run_times": {"this_property": ["Our DFT code, r²SCAN single point with density of states (16 atoms, 6×6×6 k-mesh, 11×11×11 k-mesh for the density of states, spin-polarised): 2.9 min on 16 vCPUs (Intel Xeon)."]}}